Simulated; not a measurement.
{"formula": "Tl2AgBrCl3", "space_group": "Amm2", "property": "Bader charges", "method": {"name": "r²SCAN+rVV10, with Bader's analysis of the density", "program": "our DFT code", "known_error": "In our tests on over 100 crystals, our DFT code's and VASP's mean charges of an element differed by 0.01 e in the median, and by about 0.3 e at most, in perchlorates, where our DFT code's match a calculation with all the electrons."}, "notes": ["A Bader charge is not an oxidation state: in a salt it's usually smaller, and in an alloy it also counts how the atoms share the space.", "Our own script averages the atoms' charges, and gives any maximum of the density on a bond between two like atoms of a non-metal or metalloid to those atoms.", "The values leave out spin–orbit coupling.", "The remaining notes are on the crystal's structure and ground state.", "Without a U, the gap in r²SCAN+rVV10 of a compound with moments on an open d shell can be several times too narrow.", "r²SCAN+rVV10 can choose the wrong magnetic order, or give one to a crystal that really has none."], "values": {"mean_charges_e": {"Tl": 0.74, "Ag": 0.72, "Br": -0.47, "Cl": -0.58}, "mean_basin_volumes_Å3": {"Tl": 29.9, "Ag": 21.8, "Br": 35.0, "Cl": 29.6}}, "structure": {"cell": {"a": 4.069, "b": 10.519, "c": 10.141}, "sites": [["Tl", "4d", 0, 0.241, 0], ["Ag", "2b", 0.5, 0, 0.2525], ["Br", "2b", 0.5, 0, 0.5053], ["Cl", "2b", 0.5, 0, 0.01], ["Cl", "4e", 0.5, 0.2317, 0.2516]], "relaxed_in": "r²SCAN+rVV10", "starting_structure": "a calculated one from the Open Quantum Materials Database"}, "ground_state": {"method": "r²SCAN+rVV10", "program": "our DFT code", "energy_above_hull_meV_per_atom": 83, "magnetic_order": "antiferromagnetic"}, "notes_on_the_results": {"notes": ["The basins leave out 5% of the cell, where the density is under 0.001 electrons per bohr³."]}, "run_times": {"this_property": ["Our DFT code, r²SCAN+rVV10 single point with Bader charges (14 atoms, 96 k-points, spin-polarised): 50 s on 16 vCPUs (Intel Xeon)."]}}